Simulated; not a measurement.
{"property": "capture of carriers at a defect's level", "host": "β-Ga₂O₃", "formula": "Ga2O3", "space_group": "C2/m", "defect": "Be on a site of Ga next to N on a site of O", "symbol": "Be_Ga–N_O", "level": "(-1/-2)", "lies_on": "site 1 of Ga's 2 kinds (4 O at a mean 1.84 Å in the crystal) and site 2 of O's 3 kinds (4 Ga at a mean 2.01 Å in the crystal)", "method": "Every value is calculated by DFT, and not measured, in our plane-wave PAW DFT code. Each is under its method's name: the screened hybrid HSE06; DD-r²SCAN, which is r²SCAN with a share of 1/ε∞ = 0.265 of unscreened exact exchange; the middle-range hybrid HISS; or plain r²SCAN, whose gap is too narrow. The cell has 170 sites, on r²SCAN's lattice, with one mean-value k-point and smooth cutoffs centred on 510 eV (HSE06 and HISS) and 540 eV (DD-r²SCAN and r²SCAN). Each charge's start came from a search of many sites, shapes and spins in r²SCAN and HSE06, on an earlier build. HSE06 relaxed those starts. To find two states that a downhill path joins, one charge's structure is then given the other charge and relaxed. Each method relaxed both states at those spins, and followed each along the line through the minima, with closed shells kept unpolarised. Lower electronic states were searched for at both minima's structures, and not at the other points. The points take a looser SCF tolerance than the default, which moved a test's energy by under 0.2 meV. Where the carrier leaves its orbital on the defect, the difference of the two curves is extended as a straight line. Levels have Kumagai and Oba's correction (Phys. Rev. B 89, 195205), and count from that method's own band edges. The ions beyond the cell are added, as a second vibration that a point charge displaces, to the relaxation energies, Huang–Rhys factors, light, barriers and cross-sections. Cross-sections follow Alkauskas, Yan and Van de Walle (Phys. Rev. B 90, 075202), on each method's anharmonic curves. All take HSE06's electron–phonon coupling with the bands within 26 meV of the edge, uncorrected for the cell's charge, and a point charge's Sommerfeld factor at HSE06's harmonic mean mass. That analysis is by our own code. There is no spin–orbit coupling, dispersion term, vibrational entropy or narrowing of the gap by vibrations.", "lab_check": {"result": "This kind missed most of the marks that were set before it was compared with measurements. Only its levels passed. The figures are HSE06's, mostly for Si, Ge and GaN, and no gate oxide or silicon nitride was checked.", "levels": "Passed in HSE06 and DD-r²SCAN, and missed in the other two. 55 of 57 were found, and missed by 0.13 eV on average (10% of the gap), and by up to 0.67. DD-r²SCAN's missed by 0.13, HISS's by 0.18 and r²SCAN's by 0.28. Differences within a host missed by 0.14 eV, which is 90% of their mean size, though those over 0.2 eV had the right sign in 93% of pairs. The only three in oxides (Ga₂O₃ and ZnO) were all about 0.4 eV too shallow (34 to 71% of their depth). HSE06's gaps of GaN and AlN are 8% too narrow, and the other hybrids' 5 to 16% too wide. Oxides' gaps may be further off.", "relaxation_energies": "Missed. 20 were too large by 0.17 eV on average (53% of the measured mean), as an offset and not a factor, and the other hybrids' were larger still. In GaN about 0.07 eV of that comes from how the measured ones are defined. Changes within a host were good to 28%, and those over 0.1 eV had the right sign in 96% of pairs. Ten phonon energies were 37% too low, largely as they leave out the ions beyond the cell.", "light": "Missed. All 16 energies were too low, by 0.45 eV on average (17%; DD-r²SCAN's missed by 12% and HISS's by 11%) and by up to 1.3 in ZnO, though changes over 0.2 eV within a host all had the right sign. Ten widths in GaN were within 11% on average, but their order was unreliable.", "cross_sections": "Missed badly. 30 of 44 got a value. The 16 that release under three times their relaxation energy were off by a median factor of 10, and by up to 10⁵. The other 14 were off by a median factor of about 6,000, and by up to 10¹⁰ or more, nearly all too low, as were all 7 at attractive centres.", "barriers": "Missed. The cross-sections' own had a value for only 11, which missed by 0.02 eV on average, or as much as their size. Of the 16 classical barriers on the curves, 8 were under 0.1 eV, and the rest were 0.12 to 2.3 eV. So a high barrier or a small cross-section here doesn't show that the real capture is slow."}, "known_error": "A random sample, of 69 levels of 25 defects, was repeated in HSE06 in a cell about twice as large, at one k-point. In gaps over 2 eV the levels moved by 0.3% of the gap on average, the relaxation energies by 1.5% of their mean and the barriers by 5% of theirs. In narrower gaps those were 1.3%, 7% and 27%, the last mostly in a few cases. Cross-sections typically moved under twofold, but at worst by over 10⁵ (in Ge). By the later, fuller set of those repeats, about one in nine distances between the minima, and one in seven Huang–Rhys factors, moved by 10% or more. Searching 26 crossings in all coordinates changed their barriers by about 20% of their mean, and lowered 5 by over 0.1 eV. In a small cell, VASP's HSE06 repeated 172 sums of the two relaxation energies to 0.3% of their mean in the wider gaps, and to 0.5% in the narrower. In one more it ended in another electronic state, and was 55% higher. A barrier that rests on an extended curve is rough. Searching 61 defects again, with three times the random moves, found a lower state at 7 of their 183 stable charges (4%).", "definitions": "Q is the mass-weighted distance along the straight line from the higher charge's minimum (x = 0) to the lower's (x = 1). A charge's relaxation energy is its energy at the other's structure above its own minimum. Its phonon energy is from the cell's curvature along Q about that minimum, and its Huang–Rhys factor counts the phonons in its relaxation. A barrier on the curves is the least classical energy at which the two states meet, with the carrier at its band's edge. Tunnelling or a crossing off the line can make a real activation energy far lower, and a repulsive centre's field adds to it. Marcus's is (released − λ)²/4λ, for the mean relaxation energy λ, where the two are within twofold. A capture is inverted if it releases more than the final charge's relaxation energy. Light's energies are vertical ones, between the level and that band's edge. They're given where they lie in the gap and both charges keep the carrier on the defect, and don't show that it glows. A width is at half height, for a Gaussian. It takes one vibration along the line for all those in the cell, and so is narrower than they would give wherever soft and stiff ones both take part. A cross-section is for direct capture by many phonons alone, into one final structure, and is the coefficient over √(3kT/m), with the density-of-states mass. It leaves out capture through excited or hydrogen-like states, other vibrations, Auger capture and light, so a real one can be far larger. The carrier is taken to be in its band, though many oxides trap holes by themselves. A host's atom between the sites, with an empty site beside it, has sometimes just swung aside by about 1 Å, with its bonds whole. A small v is a vacancy.", "notes_with_values_in_HSE06_unless_they_name_another_method": ["In this host HSE06 traps a hole with no defect, about 0.24 eV from its band's edge. So a defect binds one only by as much as its level is deeper than that.", "Some of these results are doubtful; see the notes after them."], "band_gap_eV": {"HSE06": 4.21, "DD-r²SCAN": 5.54, "HISS": 5.39, "r²SCAN": 3.02}, "level_above_valence_band_eV": {"HSE06": 2.57, "DD-r²SCAN": 3.43, "HISS": 3.32, "r²SCAN": 1.75}, "distance_between_the_minima_u½Å": {"HSE06": 3.21, "DD-r²SCAN": 3.33, "HISS": 3.45, "r²SCAN": 3.01}, "longest_move_of_an_atom_Å": {"HSE06": 0.29, "DD-r²SCAN": 0.3, "HISS": 0.31, "r²SCAN": 0.27}, "part_of_each_relaxation_energy_from_ions_beyond_the_cell_eV": 0.3, "states": [{"charge": -1, "net_spin_μB": 1, "structure_in_HSE06": "One Be lies on a 4-fold site of Ga, with 3 O at 1.66 to 1.68 Å and 1 N at 1.78 Å. One N lies on a 4-fold site of O, with 1 Be at 1.78 Å and 3 Ga at 1.96 to 2.49 Å. Those two atoms are 1.78 Å apart.", "relaxation_energy_eV": {"HSE06": 1.36, "DD-r²SCAN": 1.51, "HISS": 1.6, "r²SCAN": 1.13}, "phonon_energy_meV": {"HSE06": 29, "DD-r²SCAN": 30, "HISS": 30, "r²SCAN": 28}, "Huang_Rhys_factor": {"HSE06": 40.0, "DD-r²SCAN": 44.0, "HISS": 47.0, "r²SCAN": 33.0}}, {"charge": -2, "net_spin_μB": 0, "structure_in_HSE06": "One Be lies on a 4-fold site of Ga, with 3 O at 1.68 to 1.75 Å and 1 N at 1.75 Å. One N lies on a 4-fold site of O, with 1 Be at 1.75 Å and 3 Ga at 1.91 to 1.97 Å. Those two atoms are 1.75 Å apart.", "relaxation_energy_eV": {"HSE06": 1.7, "DD-r²SCAN": 1.82, "HISS": 1.9, "r²SCAN": 1.54}, "phonon_energy_meV": {"HSE06": 43, "DD-r²SCAN": 43, "HISS": 44, "r²SCAN": 42}, "Huang_Rhys_factor": {"HSE06": 37.0, "DD-r²SCAN": 39.0, "HISS": 40.0, "r²SCAN": 33.0}}], "electron_capture": {"reaction": "Be_Ga–N_O(-1) + e⁻ → Be_Ga–N_O(-2)", "centre": "repulsive", "energy_released_eV": {"HSE06": 1.64, "DD-r²SCAN": 2.11, "HISS": 2.07, "r²SCAN": 1.28}, "barrier_on_the_curves_eV": {"HSE06": 0.0, "DD-r²SCAN": 0.01, "HISS": 0.0, "r²SCAN": 0.01}, "Marcus's_barrier_eV": {"HSE06": 0.0, "DD-r²SCAN": 0.03, "HISS": 0.01, "r²SCAN": 0.0}, "emitted_light_eV": {"DD-r²SCAN": 0.29, "HISS": 0.17}, "absorbed_light_that_frees_the_carrier_eV": {"HSE06": 3.0, "DD-r²SCAN": 3.62, "HISS": 3.68, "r²SCAN": 2.4}, "doubts_on_the_cross_section": "The coupling along the line is very weak, as it is where symmetry forbids it, so other vibrations, or a band just past the edge, may carry the capture.", "direct_multiphonon_cross_section_at_300_K_cm²": {"HSE06": 2.9e-18, "DD-r²SCAN": 2.4e-18, "HISS": 3.2e-18, "r²SCAN": 1.6e-18}, "its_range_among_the_hybrids_in_decades": 0.1, "in_HSE06": {"coupling_eV_per_u½Å": 0.0032, "coupling_taken_at": "Be_Ga–N_O(-2)", "Sommerfeld_factor_at_300_K": 0.029, "coefficient_at_300_K_cm³_per_s": 6.5e-11, "cross_section_cm²": {"150 K": 1.3e-18, "450 K": 3.7e-18}, "its_activation_energy_near_300_K_eV": 0.02}}, "hole_capture": {"reaction": "Be_Ga–N_O(-2) + h⁺ → Be_Ga–N_O(-1)", "centre": "attractive", "energy_released_eV": {"HSE06": 2.57, "DD-r²SCAN": 3.43, "HISS": 3.32, "r²SCAN": 1.75}, "barrier_rests_on_an_extended_curve_in": "HSE06, DD-r²SCAN, HISS and r²SCAN", "Marcus's_barrier_eV": {"HSE06": 0.18, "DD-r²SCAN": 0.47, "HISS": 0.35, "r²SCAN": 0.03}, "emitted_light_eV": {"HSE06": 1.21, "DD-r²SCAN": 1.92, "HISS": 1.71, "r²SCAN": 0.62}, "its_width_at_0_K_eV": {"HSE06": 0.5, "DD-r²SCAN": 0.53, "HISS": 0.54, "r²SCAN": 0.45}, "absorbed_light_that_frees_the_carrier_eV": {"DD-r²SCAN": 5.25, "HISS": 5.22}, "doubts_on_the_cross_section": "An attractive centre often captures much faster through its hydrogen-like states.", "direct_multiphonon_cross_section_at_300_K_cm²": {"HSE06": 5.4e-18, "DD-r²SCAN": 1.5e-22, "HISS": 8.2e-21, "r²SCAN": 2.8e-15}, "its_range_among_the_hybrids_in_decades": 4.6, "in_HSE06": {"coupling_eV_per_u½Å": 0.0059, "coupling_taken_at": "Be_Ga–N_O(-1)", "Sommerfeld_factor_at_300_K": 56.0, "coefficient_at_300_K_cm³_per_s": 3.2e-11, "cross_section_cm²": {"150 K": 3.6e-18, "450 K": 1.3e-17}, "its_activation_energy_near_300_K_eV": 0.04}}, "agreement_between_methods": {"the_level_lies": {"in the gap's upper half": "HSE06, DD-r²SCAN, HISS and r²SCAN"}, "the_lower_barrier_on_the_curves_is": {"the electron's": "HSE06, DD-r²SCAN, HISS and r²SCAN"}, "the_electron's_capture_is": {"not inverted": "HSE06 and r²SCAN", "inverted": "DD-r²SCAN and HISS"}, "the_hole's_capture_is": {"inverted": "HSE06, DD-r²SCAN, HISS and r²SCAN"}, "range_of_λ_among_the_hybrids_as_percent_of_its_mean": 13}, "atoms_in_HSE06": {"orbital_that_takes_the_carrier": "By Löwdin's projections at x = 0.5 and one k-point, which can make like atoms differ, it has 65% on N1 (mostly p) and 7% on Ga3 (mostly p), and 2% on the half of the atoms that is furthest from the defect.", "bonds_and_near_distances_that_change_most_Å_from_-1_to_-2": ["Ga3–N1 2.488 → 1.969", "O7–Ga3 1.896 → 2.052", "Ga4–O5 2.080 → 2.005", "Ga3–O5 1.973 → 2.047", "O6–Ga5 2.110 → 2.037", "Ga3–O4 1.916 → 1.987"], "columns": "atom | place at x = 0, in Å from the defect's middle | move to x = 1, in Å | moments at x = 0 and 1, in μB | Bader charges likewise", "nearest_atoms": ["Be1 | 0.68 -0.07 -0.57 | -0.08 -0.03 0.12 | 0.02 0.00 | 1.75 1.75", "N1 | -0.68 0.07 0.57 | -0.01 -0.18 0.16 | 0.73 0.00 | -1.32 -1.80", "O1 | 1.52 -1.46 -0.25 | 0.01 -0.03 0.01 | 0.01 0.00 | -1.43 -1.43", "O2 | 1.57 1.30 -0.29 | -0.03 -0.01 0.04 | 0.01 0.00 | -1.43 -1.43", "O3 | 0.21 -0.09 -2.18 | -0.03 -0.01 0.04 | 0.00 0.00 | -1.44 -1.43", "Ga1 | -2.56 -0.11 0.03 | 0.09 0.01 -0.01 | 0.02 0.00 | 1.98 1.95", "Ga2 | -0.89 1.37 2.10 | 0.00 -0.05 -0.03 | 0.02 0.00 | 1.99 1.97", "Ga3 | -0.97 -1.71 2.28 | 0.08 0.17 -0.21 | 0.05 0.00 | 2.01 1.97", "O4 | -1.26 -0.14 3.33 | -0.06 0.03 0.05 | 0.01 0.00 | -1.34 -1.35", "O5 | -2.80 -1.65 1.53 | -0.06 -0.06 -0.03 | 0.01 0.00 | -1.34 -1.35", "O6 | -0.78 -3.12 0.81 | 0.00 -0.07 -0.04 | 0.01 0.00 | -1.34 -1.35", "Ga4 | -2.67 -3.15 0.10 | -0.01 0.01 0.01 | 0.00 0.00 | 2.05 2.05", "O7 | -1.29 -3.21 3.40 | 0.04 0.09 -0.07 | 0.00 0.00 | -1.35 -1.34", "Ga5 | -0.94 -4.71 2.19 | 0.00 0.06 -0.01 | 0.00 0.00 | 2.05 2.05"]}, "curves_in_HSE06": {"columns": "x | Q in u½Å | the cell's energy in eV above its own minimum, of Be_Ga–N_O(-1) | of Be_Ga–N_O(-2). Brackets mark a point that the curve leaves out, as one charge's electrons are changing their state there or before it, and a dash one that wasn't obtained.", "points": ["-1.52 | -4.87 | 2.613 | (6.142)", "-1.13 | -3.63 | 1.411 | (4.714)", "-0.75 | -2.41 | 0.608 | 3.480", "-0.37 | -1.18 | 0.142 | 2.345", "0.00 | 0.00 | 0.000 | 1.405", "0.25 | 0.80 | 0.065 | 0.866", "0.50 | 1.61 | 0.260 | 0.427", "0.75 | 2.41 | 0.590 | 0.120", "1.00 | 3.21 | 1.060 | 0.000", "1.28 | 4.11 | (1.728) | 0.204", "1.46 | 4.70 | – | 0.645", "1.65 | 5.30 | – | 1.456", "1.82 | 5.84 | – | 2.668"]}, "host_crystal": {"primitive_cell_Å": ["0.0000 3.0398 0.0000", "-1.3888 0.0000 5.6410", "6.1283 -1.5199 0.0022"], "supercell_matrix": [[-2, -2, -1], [-4, 1, 0], [1, -1, -2]], "nearest_image_Å": 12.6, "means_over_directions_in_r²SCAN": {"optical_permittivity": 3.78, "static_permittivity": 11.0, "mean_longitudinal_optical_phonon_meV": 80}, "masses_of_one_band_and_valley_in_HSE06": {"electron": {"density_of_states": 0.27, "harmonic_mean": 0.27}, "hole": {"density_of_states": 3.7, "harmonic_mean": 3.6}}}, "notes_on_the_results": {"notes_with_values_in_HSE06_unless_they_name_another_method": ["This Be_Ga–N_O(-1) lies 0.76 eV above the lowest that was found at that charge, which lies on site 1 of Ga's 2 kinds (4 O at a mean 1.84 Å in the crystal) and site 3 of O's 3 kinds (3 Ga at a mean 1.87 Å in the crystal). The level between the two charges' lowest states, which needs a change of site, is at 3.32 eV from the valence band's edge.", "In the search for starts this pair at -1 and -2 lay above its separated parts at every Fermi level, so there it isn't bound, and would last only while they can't move."]}, "run_times": ["HSE06 relaxation and search for lower electronic states in our DFT code, 4 runs (170 atoms): 29 to 48 s each on one H100.", "HSE06 in our DFT code: both charges' relaxations, the points of both curves, and the searches for lower electronic states (170 atoms): 202 s on one H100.", "HSE06 relaxation of the perfect supercell, and band edges in the primitive cell, in our DFT code (170 atoms): 19 s on one H200.", "HSE06 electron–phonon couplings with the band edges in our DFT code (170 atoms): 164 s on one H100.", "DD-r²SCAN in our DFT code: both charges' relaxations, the points of both curves, and the searches for lower electronic states (170 atoms): 267 s on one H100.", "DD-r²SCAN relaxation of the perfect supercell, and band edges in the primitive cell, in our DFT code (170 atoms): 17 s on one H200.", "HISS in our DFT code: both charges' relaxations, the points of both curves, and the searches for lower electronic states (170 atoms): 278 s on one H100.", "HISS relaxation of the perfect supercell, and band edges in the primitive cell, in our DFT code (170 atoms): 51 s on one H200.", "r²SCAN in our DFT code: both charges' relaxations, the points of both curves, and the searches for lower electronic states (170 atoms): 1,037 s on 32 vCPUs (AMD EPYC 9755).", "r²SCAN relaxation of the perfect supercell, and band edges in the primitive cell, in our DFT code (170 atoms): 20 s on 32 vCPUs (AMD EPYC)."]}